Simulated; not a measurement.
{"formula": "Na2SrCoV2O8", "space_group": "P2_1/c", "property": "Bader charges", "method": {"name": "r²SCAN+U (U = 2.3 eV on Co and 1 eV on V), with Bader's analysis of the density", "program": "our DFT code", "known_error": "In our tests on over 100 crystals, our DFT code's and VASP's mean charges of an element differed by 0.01 e in the median, and by about 0.3 e at most, in perchlorates, where our DFT code's match a calculation with all the electrons."}, "notes": ["Sites are numbered by element in the order of the structure's list, and are given only where an element's atoms differ by 0.05 e or more.", "A Bader charge is not an oxidation state: in a salt it's usually smaller, and in an alloy it also counts how the atoms share the space.", "Our own script averages the atoms' charges, and gives any maximum of the density on a bond between two like atoms of a non-metal or metalloid to those atoms.", "The remaining notes are on the crystal's structure and ground state.", "In our tests on oxides, the gap in r²SCAN with a U missed measured ones by 0.5 eV on average, and was about as often too wide as too narrow.", "r²SCAN+U can choose the wrong magnetic order, or give one to a crystal that really has none."], "caution": "The crystal's structure or ground state is in some doubt; see the notes after the results.", "structure": {"cell": {"a": 13.637, "b": 5.474, "c": 9.556, "beta": 89.85}, "sites": [["Na", "4e", 0.0835, 0.0228, 0.3164], ["Na", "4e", 0.4171, 0.5361, 0.149], ["Sr", "4e", 0.2491, 0.5611, 0.458], ["Co", "2a", 0, 0, 0], ["Co", "2b", 0.5, 0, 0], ["V", "4e", 0.1348, 0.0193, 0.6478], ["V", "4e", 0.365, 0.0387, 0.315], ["O", "4e", 0.0733, 0.0092, 0.8047], ["O", "4e", 0.0832, 0.6909, 0.037], ["O", "4e", 0.1201, 0.1878, 0.0832], ["O", "4e", 0.2463, 0.0332, 0.3634], ["O", "4e", 0.2519, 0.5599, 0.1816], ["O", "4e", 0.3823, 0.0037, 0.1367], ["O", "4e", 0.4154, 0.1879, 0.8638], ["O", "4e", 0.4252, 0.6871, 0.9054]], "relaxed_in": "r²SCAN+U (U = 2.3 eV on Co and 1 eV on V)", "starting_structure": "a measured one from the Crystallography Open Database"}, "values": {"mean_charges_e": {"Na": 0.89, "Sr": 1.67, "Co": 1.48, "V": 2.25, "O": -1.18}, "charges_of_unlike_sites_e": {"O1": -1.19, "O2": -1.18, "O3": -1.2, "O4": -1.13, "O5": -1.14, "O6": -1.2, "O7": -1.18, "O8": -1.19}, "mean_basin_volumes_Å3": {"Na": 8.3, "Sr": 16.7, "Co": 9.1, "V": 7.3, "O": 15.2}}, "ground_state": {"method": "r²SCAN+U", "program": "our DFT code", "energy_above_hull_meV_per_atom": 0, "magnetic_order": "ferromagnetic", "kind_of_order_is_decided_in_this_method": false}, "notes_on_the_results": {"notes": ["The remaining notes are on the crystal's structure and ground state.", "The magnetic order is undecided, since the lowest states are too close to rank with confidence."]}, "run_times": {"this_property": ["Our DFT code, r²SCAN+U single point with Bader charges (56 atoms, 60 k-points, spin-polarised): 1.7 min on 16 vCPUs (AMD EPYC)."]}}